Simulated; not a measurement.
{"formula": "ScVTe2O8", "space_group": "P2_1/c", "property": "point defect", "of": {"defect": "Te on V's site"}, "method": {"name": "r²SCAN+rVV10 supercell at one k-point, searched from several starting structures in PBEsol, relaxed in VASP, given its energies by single points in our DFT code, corrected for its size, and set against HSE06's band edges", "program": "VASP 6.6.1 for the supercells' structures, with our DFT code for their energies, our DFT code for the band edges and the permittivity, and pydefect 0.10.1 for the correction", "known_error": "This sort of defect wasn't checked systematically, but donors' levels deeper than 0.1 eV were 0.4 eV from measured ones on average, and anion vacancies' 0.6 eV; formation energies were 0.5 eV off for Schottky and Frenkel pairs, nearly all in halides, and a like calculation of neutral oxygen vacancies was 0.8 eV off. All those tests but the oxygen vacancies' had VASP's energies for the supercells, and not our DFT code's. The cells weren't relaxed again in our DFT code, which would usually change the energies only slightly. A capture's relaxation and emission peak are more sensitive to that."}, "notes": ["Charges from +1 to −3 were calculated, in a supercell of 96 atoms whose images lie 9.3 Å apart. There, at one mean-value k-point, away from Γ, VASP relaxed 21 defect structures with PBEsol, and then, with r²SCAN+rVV10, the best at each charge that the defect held. A relaxation stops, often at its first step in the second functional, once it is predicted to gain under 4 meV more in the first or 8 meV in the second, and that gain is counted. One that runs out of steps may have up to 50 meV left. The size correction (after Kumagai and Oba) uses a static permittivity of 14 to 26 by axis.", "Only the nearest neighbours are listed, so longer bonds may be left out. In such a compound of V, HSE06's gap may be too wide as well as too narrow, and the levels' depths err with it. The edges' error also passes into the formation energies of charged states, and of those with a shallow or localised carrier.", "The remaining notes are on the crystal's structure and ground state.", "In our tests on thirteen oxides of pentavalent V, the gap in r²SCAN was from 13% narrower than the measured one to 30% wider, and more often wider."], "caution": "Some of these results are doubtful; see the notes after them.", "structure": {"cell": {"a": 7.786, "b": 5.072, "c": 17.851, "beta": 112.03}, "sites": [["Sc", "4e", 0.0205, 0.2278, 0.1745], ["V", "4e", 0.2891, 0.2091, 0.4273], ["Te", "4e", 0.2059, 0.6551, 0.0663], ["Te", "4e", 0.3505, 0.7389, 0.2798], ["O", "4e", 0.0309, 0.0986, 0.5708], ["O", "4e", 0.1043, 0.0877, 0.904], ["O", "4e", 0.1152, 0.5641, 0.2521], ["O", "4e", 0.2426, 0.5656, 0.8614], ["O", "4e", 0.2621, 0.0359, 0.2156], ["O", "4e", 0.3424, 0.0926, 0.5295], ["O", "4e", 0.3633, 0.5705, 0.1763], ["O", "4e", 0.46, 0.1262, 0.919]], "relaxed_in": "r²SCAN+rVV10", "starting_structure": "a calculated one from the Materials Project"}, "values": {"host_band_gap_eV": 4.0, "stable_charges": [1, -1, -2], "transition_levels": [{"charges": "+1/-1", "above_valence_band_eV": 2.09, "below_conduction_band_eV": 1.91}, {"charges": "-1/-2", "above_valence_band_eV": 2.91, "below_conduction_band_eV": 1.08}], "formation_energy_with_fermi_level_at_valence_band_top_eV": {"+1": -0.62, "0": 1.7, "-1": 3.56, "-2": 6.47}, "formation_energy_with_fermi_level_in_mid_gap_eV": 1.38, "growth_for_these_energies": {"favours_the_defect": "most", "chemical_potentials_from_elements_at_0_K_eV": {"Te": -0.86, "V": -5.92}, "in_equilibrium_with": ["solid TeO₂ from the Materials Project", "solid Sc₂TeO₆ from the Materials Project"]}, "opposite_growth": {"chemical_potentials_from_elements_at_0_K_eV": {"Te": 0.0, "V": -4.72}, "in_equilibrium_with": ["solid ScVO₄ from the Materials Project", "solid VO(TeO₃) from the Materials Project"], "adds_to_formation_energy_eV": 0.34}, "unpaired_electrons": {"+1": 0, "-1": 0, "-2": 1}, "capture_of_a_carrier": {"charge_before": 0, "captures": "electron", "zero_phonon_line_eV": 2.13, "relaxation_energy_eV": 1.37, "mean_phonon_energy_meV": null, "huang_rhys_factor": null, "classical_barrier_to_nonradiative_capture_eV": null, "emission_peak_if_radiative_eV": 0.77, "emission_width_at_300_K_eV": 0.72}}, "ground_state": {"method": "r²SCAN+rVV10", "program": "our DFT code", "energy_above_hull_meV_per_atom": 0, "magnetic_order": "none"}, "notes_on_the_results": {"notes": ["Aligned by the mean electrostatic potential, HSE06's valence-band top lies 0.52 eV below r²SCAN+rVV10's, and its conduction-band bottom 0.50 eV above r²SCAN+rVV10's, whose gap is 2.97 eV with the supercell's settings. These values leave out spin–orbit coupling, which hardly changes the ground state's gap. Unless it is said below, a deep level stays put while those edges move, so its depth changes by that edge's shift.", "The formation energies and levels are from single points in our DFT code with r²SCAN+rVV10, at the same k-point, on the structures that VASP relaxed: the perfect cell's and the defect's at charges of +1, 0, −1, −2 and −3. The elements' energies are our DFT code's too, as the chemical potentials are. The structures, the spins, the orbitals that decide which states count and the relaxation that follows a capture are VASP's. So are r²SCAN's own gap and band edges above, and the energy by which the perfect crystal traps a carrier, which therefore compares only roughly with the energies here.", "The level (+1/−1) takes more than one electron at once (negative U), and there the charge 0 lies 0.23 eV higher.", "At a charge of +1, it has 4 O at 1.80 to 1.85 Å, where V had 4 O at 1.62 to 1.81 Å. At a charge of −1, it has 4 O at 1.86 to 2.19 Å, where V had 4 O at 1.62 to 1.81 Å, and lies 0.4 Å off the site, and one O atom has moved 1.9 Å off its site. At a charge of −2, with one unpaired electron and 85% of the atoms' spin on one V, it has 4 O at 1.85 to 2.21 Å, where V had 4 O at 1.62 to 1.81 Å, and lies 0.5 Å off the site, and one O atom has moved 2.0 Å off its site.", "At a charge of 0 the defect can capture an electron from the conduction-band bottom, which frees 2.13 eV. The atoms then rearrange, by 17.0 amu^½ Å in mass-weighted distance, and give 1.37 eV to phonons, so the emission peaks at 0.77 eV. Of that relaxation, 0.26 eV is the correction for the cell's size, mostly for the ions' polarisation beyond it. The motion and its forces are only those within the cell. An atom moves by 1.5 Å or more, so that distance is too long if a like site lies nearer. By the forces that set off that motion, the phonons' mean energy is 54 meV, and so the Huang–Rhys factor is 26. That makes the band 0.64 eV wide at half its height in the cold, and 0.72 eV at 300 K. The two states' parabolas cross 0.11 eV up, which is the classical barrier to capture without light. Any error in HSE06's gap passes into these energies. This capture is at the level (0/−1), 1.86 eV above the valence-band top and 2.13 eV below the conduction-band bottom. That isn't among the levels above, since the state at a charge of 0 misses being stable by 0.23 eV where it comes nearest. In that state, with one unpaired electron and 69% of the atoms' spin on two O and one Te, it has 4 O at 1.86 to 2.02 Å, where V had 4 O at 1.62 to 1.81 Å, and lies 0.4 Å off the site, and one O atom has moved 0.7 Å away from the defect's site. One pair of parabolas doesn't describe so long a move, so the phonons' energy, the Huang–Rhys factor and the barrier can't be trusted. The electron is taken from its band's edge, though by this method it first traps itself in this crystal, by 0.67 eV, which would lower the zero-phonon line by as much. In our tests in GaN, this method's emission peaks were 0.15 to 0.9 eV too low.", "With the Fermi level at the valence-band top, the formation energy is 11.79 eV at a charge of −3. By these runs that charge is never stable, and in a larger cell the defect may not keep it.", "O₂ is taken as no richer than at 1000 K and 1 bar, and all else is at 0 K. With the Fermi level less than 0.62 eV above the valence-band top, or less than 0.76 eV below the conduction-band bottom, its energy is below zero, so it would form until it had pushed the Fermi level back."]}, "run_times": {"this_property": ["Our DFT code, r²SCAN single point, 2 runs (48 atoms): 14 s (18 k-points) and 27 s (70 k-points) on 16 vCPUs (AMD EPYC).", "Our DFT code, r²SCAN single point with band energies, 3 runs (48 atoms, 18 k-points): from 30 s (bands at 42 k-points) to 32 s (bands at 33 k-points) on 16 vCPUs (AMD EPYC), summing to 92 s.", "Our DFT code, HSE06 single point with band energies (48 atoms, 8 k-points, bands at 4 k-points): 4.1 min on 16 vCPUs (AMD EPYC).", "Our DFT code, r²SCAN single point with band energies (48 atoms, 32 k-points, bands at 4 k-points): 28 s on 16 vCPUs (Intel Xeon).", "Our DFT code, r²SCAN DFPT Γ-point phonons, permittivity and Born charges with their ground state (48 atoms, 18 k-points, further k-points of its own for the field's response): 5.2 min on 16 vCPUs (Intel Xeon).", "pydefect, finite-size charge corrections, 23 runs: 2 to 3 s each on 4 vCPUs (AMD EPYC), summing to 65 s.", "Our DFT code, r²SCAN+rVV10 single point, 6 runs (96 atoms, 1 k-point): from 66 s to 1.8 min (both of those: charged cell) on 4 vCPUs (Intel Xeon), summing to 7.8 min.", "Our DFT code, r²SCAN+rVV10 single point with band energies (48 atoms, 32 k-points, bands at 4 k-points): 51 s on 4 vCPUs (Intel Xeon).", "Its runs, timed or not, include those on the perfect crystal, and any on an element, but not those behind its hull of competing phases."]}}